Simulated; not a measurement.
{"material": "amorphous SiO₂/largely crystalline HfO₂ with an oxide layer of 75% Dy and 25% Rb", "family": "dipole layers between amorphous silica and largely crystalline hafnia", "design": {"dopant": "Rb", "codopant": "Dy", "share": 75}, "added_cations_1e14_per_cm2": {"Dy": 5.44, "Rb": 1.81}, "method": "Learned potentials made this structure. NEP89 quenched the two films, and PET-MAD relaxed them, and then, with every mass set to 25 u, melted the middle of the stack at 5000 K, held it at 3200 K for 4.5 ps, cooled it to 1400 K in 9 ps and then to 100 K, and relaxed it. r²SCAN in our DFT code at 500 eV (PAW, Γ point, dipole correction) then relaxed it for up to 12 steps, towards 0.12 eV/Å. Atoms tagged 0 stayed where the potentials put them, and those tagged 2 moved as one body. The undoped stacks' and crystalline oxides' values were calculated beforehand in our DFT code, with the same PAW files. A threshold shift is the vacuum step of a blank, which is the same stack with a layer of HfO₂, less this stack's. The learned potential is poor for open 4f shells, so it melted Y in place of Dy, and only the DFT relaxation tells the two apart. There Dy is trivalent, with its 4f electrons held in the core, so their levels are left out of the gap.", "check_against_measurements": "This method missed its check: for six elements, differences between mean shifts were 0.32 V off, where 0.25 was allowed and predicting no change gives 0.44. That supports a large change's direction, and not its size. The other quantities are unchecked. Measured with Dy alone, in other stacks: about −0.25 V from a 1 nm cap, of which an unknown share reached the interface (Van Elshocht et al., Journal of Vacuum Science and Technology B 27, 209, 2009). No measured shift was compared for Rb.", "limits": "There is no silicon channel, gate metal or fixed charge, and the layer was put at the interface by hand. The potentials have no explicit long-range electrostatics. PET-MAD's energies favour large dipoles more than r²SCAN's do, so it probably exaggerates differences between layers. The slab's free faces can set its gap. The melt's height is fixed by an assumed volume for each oxide, which the added thickness mostly repeats.", "note": "This is one small glass. Its step scatters from glass to glass by 0.6 to 1.2 V, depending on the layer, so only the mean of many is a prediction. A state's shares are as our DFT code divides it among the atoms, and another division would give other shares.", "caution": "Some of these results are doubtful; see the notes after them.", "zero_of_the_shifts": "The blank only adds HfO₂ to HfO₂, which should shift nothing, yet its vacuum step lies 0.26 ± 0.05 V from that of the stack with no layer, for an unknown cause. So the zero of these shifts is unsure by about that much, and those from the blank were mostly more negative than the measured ones.", "threshold_shift_of_all_cells_V": {"mean": -0.789, "standard_error": 0.092, "cells": 127, "mean_from_the_stack_with_no_layer": -0.521}, "r2SCAN": {"vacuum_step_hafnia_less_silica_eV": -0.695, "slab_gap_eV": 4.347, "highest_filled_state_shares": {"O": 0.95, "Si": 0.0, "Hf": 0.03, "Dy": 0.01, "Rb": 0.0}, "lowest_empty_state_shares": {"O": 0.39, "Si": 0.0, "Hf": 0.6, "Dy": 0.0, "Rb": 0.0}, "threshold_shift_V": -1.308, "largest_force_left_eV_per_angstrom": 0.065, "dopants": {"Dy": {"effective_coordination_number": 5.39, "oxygen_bond_angstrom": 2.25, "share_of_its_oxygens_on_Si": 0.44, "share_of_its_oxygens_on_Hf": 0.59}, "Rb": {"effective_coordination_number": 7.36, "oxygen_bond_angstrom": 3.021, "share_of_its_oxygens_on_Si": 0.65, "share_of_its_oxygens_on_Hf": 0.35}}, "Si_O_Si_bridges": 43, "oxygens_on_one_Si": 10, "O_O_bonds": 0}, "structure_from_the_learned_potentials": {"cell_angstrom": [10.5, 10.5, 30.0], "elements": "O O Si O Si Si Si O O O O Si O O O O O O O Si O Si O Si O Si Si O O Si O Si O O O O O Si O O Si O Si Si O O Si O O O O Si Si O O O Si O Si O O O O O O O O Si O Si Si O Hf O O Hf O Hf O O Hf O Hf O O O O O Hf Hf O O Hf O O O O Hf O O Hf O O O O O O O Hf Hf O O O O Hf O Hf O Hf Hf O O Hf Hf Hf O O Hf O O Hf O Hf O O O O Hf O Hf O O O O O O O Dy O Rb Dy O Dy O O O O Rb Dy Dy Dy O", "tags": "011100011011011010010101011011011011110001000101111110110001100010011101221111111222212112211211212112111122122121222221122211212222211122112121111111111111111111", "positions_angstrom": [[1.367, 3.552, 9.221], [0.777, 5.013, 11.216], [6.982, 4.714, 9.72], [5.863, 3.064, 12.32], [2.68, 0.043, 7.426], [1.785, 3.06, 7.725], [7.221, 2.867, 6.11], [4.805, 8.703, 13.4], [8.897, 9.153, 11.126], [1.906, 1.447, 7.658], [6.439, 9.378, 11.546], [2.392, 2.661, 13.417], [5.672, 4.278, 8.813], [1.946, 9.103, 13.829], [2.196, 2.944, 11.806], [3.459, 10.0, 8.772], [1.756, 3.764, 14.378], [0.466, 3.497, 6.8], [2.461, 7.602, 8.752], [10.023, 0.047, 15.875], [6.526, 1.433, 5.709], [1.654, 7.71, 14.532], [8.234, 2.994, 7.462], [7.625, 10.055, 10.714], [9.153, 5.465, 6.732], [5.933, 4.689, 12.514], [8.639, 4.383, 13.78], [6.089, 9.77, 6.943], [7.978, 1.069, 11.143], [4.872, 9.474, 12.021], [8.081, 5.749, 9.05], [10.487, 9.02, 11.01], [10.232, 2.51, 10.902], [5.876, 3.805, 6.323], [0.725, 9.969, 16.809], [0.19, 7.521, 11.616], [6.353, 5.363, 11.078], [1.041, 3.459, 10.792], [10.291, 7.312, 8.045], [7.688, 7.738, 7.52], [4.943, 3.433, 7.634], [0.274, 7.391, 15.313], [8.811, 6.591, 7.853], [9.366, 3.856, 6.58], [3.839, 0.305, 6.278], [3.914, 8.693, 10.912], [5.399, 0.698, 6.675], [3.934, 2.466, 13.855], [9.768, 5.528, 13.273], [7.185, 5.079, 13.582], [2.891, 7.385, 15.516], [0.493, 6.109, 12.325], [8.656, 2.533, 11.279], [5.242, 8.067, 8.733], [7.88, 3.48, 10.247], [10.155, 10.185, 14.25], [3.756, 8.474, 9.304], [8.5, 3.417, 5.19], [6.584, 8.789, 8.11], [4.639, 0.597, 12.15], [1.651, 6.449, 13.435], [1.533, 9.385, 7.13], [3.312, 3.668, 7.423], [7.314, 9.8, 9.159], [6.247, 1.203, 14.241], [0.505, 9.265, 9.522], [5.182, 1.82, 7.865], [1.012, 10.358, 13.413], [8.684, 3.087, 12.821], [5.236, 1.774, 13.147], [1.046, 8.33, 8.308], [0.711, 10.175, 11.848], [8.321, 9.567, 23.275], [4.823, 0.503, 24.802], [6.358, 8.23, 15.788], [3.164, 7.063, 17.607], [1.328, 9.32, 21.103], [6.324, 7.346, 17.588], [8.256, 9.399, 21.161], [4.775, 8.93, 20.943], [10.08, 2.72, 20.627], [10.068, 5.435, 22.994], [1.316, 4.316, 23.279], [3.071, 0.179, 22.991], [3.069, 5.427, 22.984], [8.767, 9.548, 16.248], [10.071, 0.184, 22.983], [6.189, 1.03, 19.927], [1.331, 5.271, 19.464], [6.57, 6.903, 24.376], [1.318, 0.501, 24.804], [7.245, 3.791, 18.85], [4.916, 10.324, 18.921], [1.316, 2.943, 24.754], [1.186, 1.555, 20.783], [8.402, 6.875, 20.976], [4.815, 2.945, 24.757], [8.328, 5.508, 19.434], [3.068, 2.901, 22.797], [6.898, 9.098, 18.886], [6.675, 2.888, 20.602], [8.318, 5.755, 24.81], [3.212, 6.261, 19.475], [1.279, 4.074, 21.166], [1.276, 6.742, 21.036], [2.051, 8.47, 18.732], [10.069, 8.158, 22.797], [6.569, 8.156, 22.793], [6.717, 8.059, 20.712], [10.07, 6.905, 24.382], [4.82, 5.754, 24.799], [2.472, 3.623, 18.965], [10.071, 2.908, 22.796], [8.38, 1.64, 20.895], [3.07, 6.9, 24.372], [3.07, 8.152, 22.788], [10.071, 1.651, 24.377], [6.571, 0.184, 22.986], [6.571, 1.649, 24.381], [2.922, 2.649, 20.587], [3.338, 0.881, 19.539], [8.321, 0.502, 24.803], [1.32, 9.566, 23.275], [3.07, 1.65, 24.382], [10.114, 7.997, 20.729], [8.194, 6.536, 17.537], [8.319, 8.197, 24.749], [2.835, 7.952, 20.629], [4.819, 8.195, 24.746], [8.322, 2.943, 24.751], [4.819, 4.312, 23.278], [6.571, 5.431, 22.987], [8.32, 4.318, 23.281], [4.932, 0.447, 17.125], [9.895, 1.472, 18.895], [6.405, 6.468, 19.521], [1.322, 8.195, 24.748], [4.821, 9.566, 23.275], [4.798, 3.56, 21.021], [8.232, 0.256, 19.398], [1.322, 5.754, 24.805], [8.32, 4.187, 21.156], [6.565, 2.905, 22.8], [9.805, 9.315, 19.164], [9.061, 4.221, 15.336], [10.158, 6.627, 19.178], [9.83, 1.619, 15.952], [0.609, 5.11, 15.438], [9.999, 4.114, 19.02], [4.232, 3.15, 16.772], [6.658, 10.478, 15.964], [4.579, 8.384, 18.206], [1.212, 0.097, 19.034], [1.483, 5.802, 17.361], [1.7, 1.236, 13.726], [4.869, 6.149, 16.828], [7.598, 1.095, 17.653], [8.24, 8.086, 13.669], [8.831, 2.81, 17.376], [4.885, 6.994, 14.613], [10.026, 7.988, 17.368], [4.7, 5.403, 13.194]]}, "structure_after_r2SCAN": {"cell_angstrom": [10.5, 10.5, 30.0], "elements": "O O Si O Si Si Si O O O O Si O O O O O O O Si O Si O Si O Si Si O O Si O Si O O O O O Si O O Si O Si Si O O Si O O O O Si Si O O O Si O Si O O O O O O O O Si O Si Si O Hf O O Hf O Hf O O Hf O Hf O O O O O Hf Hf O O Hf O O O O Hf O O Hf O O O O O O O Hf Hf O O O O Hf O Hf O Hf Hf O O Hf Hf Hf O O Hf O O Hf O Hf O O O O Hf O Hf O O O O O O O Dy O Rb Dy O Dy O O O O Rb Dy Dy Dy O", "tags": "011100011011011010010101011011011011110001000101111110110001100010011101221111111222212112211211212112111122122121222221122211212222211122112121111111111111111111", "positions_angstrom": [[1.367, 3.552, 9.221], [0.672, 4.95, 11.211], [6.964, 4.725, 9.724], [5.583, 3.078, 12.255], [2.68, 0.043, 7.426], [1.785, 3.06, 7.725], [7.221, 2.867, 6.11], [4.626, 8.786, 13.429], [8.784, 9.03, 11.086], [1.906, 1.447, 7.658], [6.327, 9.397, 11.558], [2.166, 2.582, 13.442], [5.672, 4.278, 8.813], [1.571, 9.047, 13.887], [2.053, 2.854, 11.822], [3.459, 10.0, 8.772], [1.548, 3.715, 14.374], [0.466, 3.497, 6.8], [2.461, 7.602, 8.752], [9.501, -0.124, 15.823], [6.526, 1.433, 5.709], [1.165, 7.674, 14.572], [8.234, 2.994, 7.462], [7.552, 10.005, 10.729], [9.153, 5.465, 6.732], [5.738, 4.694, 12.456], [8.416, 4.293, 13.706], [6.089, 9.77, 6.943], [7.933, 1.012, 11.117], [4.753, 9.5, 12.02], [8.081, 5.749, 9.05], [10.384, 8.968, 10.976], [10.146, 2.471, 10.819], [5.876, 3.805, 6.323], [0.144, 9.751, 16.799], [0.11, 7.451, 11.524], [6.304, 5.37, 11.063], [0.96, 3.41, 10.772], [10.291, 7.312, 8.045], [7.688, 7.738, 7.52], [4.943, 3.433, 7.634], [-0.254, 7.292, 15.22], [8.811, 6.591, 7.853], [9.366, 3.856, 6.58], [3.839, 0.305, 6.278], [3.856, 8.665, 10.909], [5.399, 0.698, 6.675], [3.707, 2.379, 13.872], [9.517, 5.45, 13.154], [6.96, 4.958, 13.557], [2.345, 7.337, 15.604], [0.29, 6.047, 12.286], [8.582, 2.479, 11.226], [5.242, 8.067, 8.733], [7.802, 3.447, 10.222], [9.778, 10.129, 14.191], [3.756, 8.474, 9.304], [8.5, 3.417, 5.19], [6.584, 8.789, 8.11], [4.467, 0.611, 12.063], [1.354, 6.404, 13.483], [1.533, 9.385, 7.13], [3.312, 3.668, 7.423], [7.314, 9.8, 9.159], [6.025, 1.188, 14.182], [0.505, 9.265, 9.522], [5.182, 1.82, 7.865], [0.681, 10.33, 13.44], [8.542, 2.995, 12.767], [5.014, 1.776, 13.1], [1.046, 8.33, 8.308], [0.502, 10.152, 11.854], [7.582, 9.343, 23.238], [4.085, 0.279, 24.766], [5.817, 8.045, 15.756], [2.582, 6.857, 17.642], [0.59, 9.117, 21.063], [5.717, 7.157, 17.538], [7.54, 9.188, 21.112], [4.06, 8.727, 20.893], [9.377, 2.507, 20.608], [9.33, 5.211, 22.957], [0.578, 4.092, 23.242], [2.332, -0.045, 22.954], [2.331, 5.203, 22.948], [8.226, 9.373, 16.091], [9.332, -0.04, 22.946], [5.513, 0.843, 19.789], [0.628, 5.09, 19.454], [5.832, 6.679, 24.339], [0.58, 0.277, 24.767], [6.568, 3.563, 18.794], [4.223, 10.137, 18.813], [0.578, 2.719, 24.716], [0.493, 1.349, 20.757], [7.684, 6.664, 20.934], [4.077, 2.721, 24.72], [7.637, 5.303, 19.396], [2.33, 2.677, 22.76], [6.222, 8.899, 18.843], [5.975, 2.674, 20.552], [7.579, 5.531, 24.773], [2.545, 6.064, 19.502], [0.56, 3.868, 21.125], [0.555, 6.54, 21.015], [1.443, 8.295, 18.728], [9.331, 7.934, 22.76], [5.831, 7.932, 22.756], [6.004, 7.857, 20.67], [9.332, 6.681, 24.345], [4.082, 5.53, 24.762], [1.78, 3.452, 18.92], [9.332, 2.684, 22.759], [7.668, 1.426, 20.856], [2.332, 6.676, 24.335], [2.332, 7.928, 22.751], [9.333, 1.427, 24.34], [5.833, -0.04, 22.949], [5.832, 1.425, 24.344], [2.215, 2.451, 20.533], [2.656, 0.716, 19.443], [7.583, 0.278, 24.766], [0.581, 9.342, 23.238], [2.332, 1.426, 24.344], [9.386, 7.798, 20.692], [7.564, 6.33, 17.495], [7.581, 7.973, 24.712], [2.118, 7.75, 20.63], [4.081, 7.971, 24.71], [7.584, 2.719, 24.714], [4.081, 4.088, 23.241], [5.832, 5.207, 22.95], [7.582, 4.094, 23.244], [4.353, 0.242, 17.018], [9.217, 1.278, 18.877], [5.718, 6.269, 19.457], [0.584, 7.971, 24.711], [4.083, 9.342, 23.238], [4.087, 3.327, 20.966], [7.542, 0.063, 19.334], [0.584, 5.53, 24.768], [7.595, 3.976, 21.112], [5.826, 2.681, 22.763], [9.107, 9.099, 19.092], [8.814, 4.115, 15.257], [9.468, 6.431, 19.157], [9.336, 1.446, 15.968], [0.286, 5.017, 15.383], [9.318, 3.916, 19.002], [3.873, 3.028, 16.926], [6.103, 10.298, 15.846], [3.958, 8.203, 18.116], [0.532, -0.113, 19.027], [0.814, 5.727, 17.367], [1.406, 1.191, 13.767], [4.265, 5.973, 16.754], [7.007, 0.895, 17.544], [7.811, 7.91, 13.611], [8.262, 2.624, 17.334], [4.303, 6.992, 14.571], [9.428, 7.767, 17.317], [4.512, 5.482, 13.066]]}, "notes_on_the_results": {"known_limit": "Where our DFT code holds a lanthanide's 4f shell in the core, it uses pslibrary's PAW files with an added f projector. That projector was set by agreement with VASP, so a repeat in VASP isn't wholly independent. "}, "run_times": ["melt and quench of 2 cells with the learned potential PET-MAD, 64 runs (162 atoms): 2,013 to 7,165 s each on 4 vCPUs (AMD EPYC, Intel Xeon).", "r²SCAN relaxation in our DFT code, 127 runs (162 atoms): 134 to 1,082 s each on 16 vCPUs (AMD EPYC, Intel Xeon).", "HSE06 single point in our DFT code, 4 runs (162 atoms): 441 to 840 s each on 16 vCPUs (AMD EPYC, Intel Xeon)."]}